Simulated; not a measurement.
{"formula": "KMnF3", "space_group": "Pm-3m", "property": "relaxed structure and ground state", "method": {"name": "r²SCANh", "program": "dft", "in_general": "The crystal is relaxed with density functional theory in a plane-wave PAW code, using r²SCANh, a hybrid of r²SCAN with a tenth of exact exchange, with spin. DFT starts from a learned potential's guess (PET-MAD or PET-OMat) where that lies near the starting structure, and from the starting structure too where the guess goes far. A few collinear magnetic orders are tried wherever a moment survives, and the relaxation keeps the starting symmetry unless such an order lowers it. All this is at 0 K, for perfectly ordered crystals, without zero-point energy, spin–orbit coupling, a Hubbard U or long-range dispersion forces. Here r²SCAN relaxes each crystal first and searches its magnetic orders. r²SCANh then relaxes it again on a coarser k-mesh, and its energy is corrected to the usual mesh by the change that r²SCAN shows between the two. That leaves an error of about 2 meV per atom in an insulator, and up to 20 in a metal. Where both functionals give a crystal no moments and a gap of over 0.15 eV, and r²SCAN shows that the coarser mesh displaces its structure, that is corrected in the same way."}, "values": {"volume_Å3_per_atom": 14.53, "density_g_per_cm3": 3.45, "formation_energy_eV_per_atom": -3.088, "band_gap_eV": 4.55, "least_direct_gap_eV": 4.66, "magnetic_order": "antiferromagnetic", "net_spin_moment_μB_per_formula_unit": 0.0, "largest_atomic_spin_moment_μB": 4.22}, "structure": {"cell": {"a": 4.172}, "sites": [["K", "1a", 0, 0, 0], ["Mn", "1b", 0.5, 0.5, 0.5], ["F", "3c", 0, 0.5, 0.5]], "relaxed_in": "r²SCANh", "starting_structure": "a measured one from the Crystallography Open Database", "before_relaxation": {"space_group": "Pm-3m", "cell": {"a": 4.189}, "sites": [["K", "1a", 0, 0, 0], ["Mn", "1b", 0.5, 0.5, 0.5], ["F", "3c", 0, 0.5, 0.5]]}}, "measured": ["Measured at 298 K: a = 4.189 Å (Ivanov et al., Acta Crystallographica B, 2004; COD 2102562). The relaxed volume is 1.2% smaller."], "notes_on_the_results": {"notes": ["Relaxed KMnF₃: space group Pm-3m, 5 atoms in the primitive cell, 14.53 Å³ per atom, 3.45 g/cm³", "Neighbours: K has 12 F at 2.95 Å [KF₁₂ cuboctahedron]. Mn has 6 F at 2.09 Å [MnF₆ octahedron]. F has 2 Mn at 2.09 Å (180° apart) and 4 K at 2.95 Å. The shortest K–Mn distance is 3.61 Å.", "Formation energy: −3.088 eV per atom, from bcc K (space group Im-3m), antiferromagnetic δ-Mn (space group Im-3m, not its usual form) and F₂ molecules.", "Magnetism: antiferromagnetic, with no net moment. Spins are opposed in all of the Mn–Mn pairs at 4.17 Å and in none at 5.90 Å. The spins form alternating (111) layers, 2.4 Å apart. The pairs that F bridges at over 140° are Mn–F–Mn at 4.17 Å (180°), all opposed. The moments within atomic spheres, whose radii are about 0.4 of each atom's shortest bond and so grow with it, are Mn ±4.22 μB. r²SCAN searched the magnetic orders from four collinear starts, and its best with opposed spins was then relaxed in r²SCANh, as were parallel spins. In r²SCANh it lies 41 meV per Mn below them. In r²SCAN itself, the best order with opposed spins lies 52 meV per Mn below parallel spins.", "r²SCAN had relaxed the crystal to 14.67 Å³ per atom.", "Band gap (r²SCANh): 4.55 eV, indirect. The least direct gap is 4.66 eV. That is in the zone of the magnetic cell, which is twice as large as the crystal's primitive cell and folds its bands. On this structure r²SCAN's gap is 3.31 eV, and its least direct gap is 3.43 eV."]}, "run_times": {"this_calculation": ["r²SCAN single point, 13 runs (spin-polarised): from 3 s (10 atoms, 3×3×3 k-mesh) to 20 s (10 atoms, 64 k-points, light settings) on 4 vCPUs, summing to 1.8 min.", "r²SCAN relaxation (5 atoms, 128 k-points, spin-polarised, 5 steps): 6 s on 4 vCPUs (AMD EPYC).", "r²SCANh single point, 3 runs (spin-polarised): from 5 s (5 atoms, 54 k-points) to 15 s (10 atoms, 4×4×4 k-mesh) on 16 vCPUs, summing to 26 s.", "PBEsol+U single point, 2 runs (spin-polarised): 4 s (10 atoms, 16 k-points) and 4 s (5 atoms, 32 k-points) on 4 vCPUs (AMD EPYC).", "r²SCANh single point, 2 runs (spin-polarised): 10 s (5 atoms, 54 k-points) and 20 s (10 atoms, 3×3×3 k-mesh) on 16 vCPUs (AMD EPYC).", "r²SCANh relaxation, 2 runs (spin-polarised, 4 steps): 12 s (5 atoms, 54 k-points) and 35 s (10 atoms, 3×3×3 k-mesh) on 16 vCPUs.", "r²SCAN single point with band energies, 2 runs (10 atoms, 7×7×7 k-mesh, spin-polarised): 6 s (bands at 12 k-points) and 8 s (bands at 33 k-points) on 4 vCPUs (AMD EPYC).", "Together these used 37 vCPU-minutes."]}}